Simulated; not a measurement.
{"formula": "HfNbRu2", "space_group": "Pmma", "property": "Bader charges", "method": {"name": "r²SCAN, with Bader's analysis of the density", "program": "our DFT code", "known_error": "In our tests on over 100 crystals, our DFT code's and VASP's mean charges of an element differed by 0.01 e in the median, and by about 0.3 e at most, in perchlorates, where our DFT code's match a calculation with all the electrons."}, "notes": ["Sites are numbered by element in the order of the structure's list, and are given only where an element's atoms differ by 0.05 e or more.", "A Bader charge is not an oxidation state: in a salt it's usually smaller, and in an alloy it also counts how the atoms share the space.", "Our own script averages the atoms' charges, and gives any maximum of the density on a bond between two like atoms of a non-metal or metalloid to those atoms.", "Electrons between the atoms, as in an electride, count as an atom's unless the density has a maximum there.", "The values leave out spin–orbit coupling."], "caution": "The crystal's structure or ground state is in some doubt; see the notes after the results.", "structure": {"cell": {"a": 4.513, "b": 3.196, "c": 9.038}, "sites": [["Hf", "2e", 0.25, 0, 0.1277], ["Nb", "2e", 0.25, 0, 0.6187], ["Ru", "2f", 0.25, 0.5, 0.3745], ["Ru", "2f", 0.25, 0.5, 0.8714]], "relaxed_in": "r²SCAN", "starting_structure": "a calculated one from the Alexandria database"}, "values": {"mean_charges_e": {"Hf": 1.58, "Nb": 1.11, "Ru": -1.35}, "charges_of_unlike_sites_e": {"Ru1": -1.26, "Ru2": -1.43}, "mean_basin_volumes_Å3": {"Hf": 12.6, "Nb": 13.6, "Ru": 19.5}}, "ground_state": {"method": "r²SCAN", "program": "our DFT code", "energy_above_hull_meV_per_atom": 52, "magnetic_order": "ferromagnetic", "kind_of_order_is_decided_in_this_method": false}, "notes_on_the_results": {"notes": ["The remaining notes are on the crystal's structure and ground state.", "The magnetic order is undecided, since the lowest states are too close to rank with confidence. DFT often gives a metal weak moments that the real one lacks, so this one's may not be real."]}, "run_times": {"this_property": ["Our DFT code, r²SCAN single point with Bader charges (8 atoms, 640 k-points, spin-polarised): 74 s on 16 vCPUs (Intel Xeon)."]}}